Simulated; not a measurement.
{"property": "adsorption energy", "adsorbate": "XeF2", "adsorbate_name": "xenon difluoride", "adsorbate_formula": "F2Xe", "surface": "bare θ-TaN(0001), ending in Ta", "series": ["Adsorption of fluorinating gases on bare θ-TaN(0001), ending in Ta, changing the gas"], "definition": "The energy of the slab with one adsorbate, less those of the relaxed clean slab and the free adsorbate, so that a negative one means binding. It has no zero-point, thermal or spin–orbit term.", "method": "Plane-wave PAW DFT, with a dipole correction and Gaussian smearing of 0.2 eV, extrapolated to none. r²SCAN+rVV10 relaxed the slabs at a cutoff of 570 eV with a shifted 2×2 mesh, and their energies are single points with a shifted 3×3 mesh. rev-vdW-DF2 and vdW-DF2 each relaxed the lowest structure and its references again, with no search of its own (so a looser form may be lower in it) and with the slab scaled to its own lattice, at 510 eV (570 for vdW-DF2). The free adsorbate is in a box, at Γ with 0.01 eV of smearing. The DFT code's cutoffs are the middle of a smooth edge, and its single points have its search for lower electronic states. The slab's runs have no spin.", "slab": "The slab was cut from the bulk crystal, with 7 atomic layers, and Ta outermost on both sides. The lowest 3 are held at the bulk's places. Its cell has 48 Ta and 36 N, and one adsorbate on one side, which is 1.12 per nm².", "search": "The learned potential PET-MAD with D3 and another learned potential proposed poses from 208 starts and 24 further moves. DFT took a few steps in 7 trials, and went on to relax 2. The search was for the whole molecule, and didn't look for its reactions, whose products may lie much lower. Starts were put in contact, so a barrier may lie between the gas and a structure here.", "known_errors": "Against 5 measured energies of small molecules on RuO₂, IrO₂ and TiN, r²SCAN+rVV10 failed our check. It missed them by 0.47 eV on average (41% of their mean), mostly binding too strongly. The other methods' errors in the energies were 31% in rev-vdW-DF2, 17% in vdW-DF2 and 36% in RPBE. None of those adsorbates split or took the slab's atoms. Against the RPA on its own structures, on Cu, Ru, Mo and TiN, r²SCAN+rVV10 bound molecules more strongly by 0.42 eV on average (44%, in 38 cases), and atoms and radicals by 0.45 eV (12%, in 17). rev-vdW-DF2 did so by 21% and 13%. In 70 random cases, two searches that were at least as thorough as this one differed by over 0.05 eV in five (by up to 1.2 eV, or about 50%), and in a sixth only one of them found a minimum with the molecule whole. So a lower structure is missed in a few per cent or more. In 25 cases, 1.3 to 2 times the area moved the energy by 0.02 eV on average (1%), and 0.19 at most. On ten metallic faces two more held layers moved CO's and O's energies by 0.06 eV on average (2%), and by 0.13 at most.", "notes": ["θ-TaN has the structure of WC, and isn't the usual hexagonal phase, ε. Barrier films are mostly cubic or amorphous.", "The energies here count from a higher, metastable form."], "outcome": "No start stayed whole when DFT relaxed it, even one that began with no bond to the surface, so there is no value for the whole adsorbate. The rest is for the lowest product of those starts or of the same at other sites, which needn't be the lowest that there is.", "energy_of_that_product_eV": {"r²SCAN+rVV10": -9.38, "rev-vdW-DF2": -8.41, "vdW-DF2": -8.46}, "agreement": "The 3 functionals agree on the sign. They span 0.97 eV, or 10% of r²SCAN+rVV10's value.", "in_r²SCAN+rVV10": {"geometry": {"about": "A bond here is a distance within 0.4 Å of the sum of two covalent radii, or 0.3 Å with H.", "binding": "It is split into Xe (bonded to the surface's Ta) and 2 × F (bonded to the surface's Ta). Within the adsorbate 2 Xe–F bonds opened.", "bonds_to_the_surface": {"adsorbate F (which had bonds to 1 Xe) to surface Ta (which had 3 N among its neighbours)": {"ang": [2.18, 2.19, 2.2, 2.2, 2.21, 2.21], "bond_index_ICOBI": [0.29, 0.29, 0.28, 0.28, 0.28, 0.27]}, "adsorbate Xe (which had bonds to 2 F) to surface Ta (which had 3 N among its neighbours)": {"ang": [3.5], "bond_index_ICOBI": [null]}}, "height_of_its_lowest_F_over_the_outermost_Ta_ang": 1.36, "largest_move_in_the_slab_but_for_H_ang": {"Ta": 0.04}, "shortest_distance_to_its_periodic_images_ang": 5.87}, "rVV10's_term_within_the_whole_eV": -0.33, "bader_charges_e": {"net_on_the_adsorbate's_atoms": -1.56, "at_its_closest_bonds_before_and_after": {"adsorbate F (which had bonds to 1 Xe)": [-0.6, -0.78], "adsorbate Xe (which had bonds to 2 F)": [1.21, 0.0], "surface Ta (which had 3 N among its neighbours)": [0.79, 1.05]}}, "dipole_of_the_free_adsorbate_debye": 0.0, "work_function_clean_and_covered_eV": [5.23, 4.58], "d_band_centre_of_the_clean_site_from_the_fermi_level_eV": {"Ta": 1.42}, "other_relaxed_structures": [{"binding": "It is split into Xe (with no bond to the surface) and 2 × F (bonded to the surface's Ta). Within the adsorbate 2 Xe–F bonds opened.", "energy_from_the_same_zero_eV": -9.3}], "structure": {"about": "In Å, from the slab's nearest atom, with z along the outward normal.", "cell_ang": [[10.15, 0.0, 0.0], [-5.075, 8.79, 0.0], [0.0, 0.0, 30.0]], "adsorbate": ["Xe -2.43 1.42 3.52", "F -4.21 -1.44 1.36", "F 0.85 1.48 1.36"], "nearest_atoms_of_the_slab": ["Ta 0.00 0.00 0.00", "Ta -5.06 -2.93 0.00", "Ta -2.47 -1.42 0.00", "Ta 0.02 3.00 0.00", "Ta -5.08 0.06 0.00", "Ta 2.60 1.49 0.00", "N -4.20 -1.43 -1.44", "N 0.87 1.50 -1.44", "Ta -2.53 1.53 0.02", "Ta -2.48 -4.36 0.00", "Ta 2.55 -1.46 0.00"]}}, "as_the_other_functionals_relaxed_it": {"rev-vdW-DF2": {"lattice_longer_by_percent": 0.3, "binding": "It is split into Xe (with no bond to the surface) and 2 × F (bonded to the surface's Ta). Within the adsorbate 2 Xe–F bonds opened.", "bond_from_its_F_to_Ta_ang": 2.2}, "vdW-DF2": {"lattice_longer_by_percent": 2.7, "binding": "It is split into Xe (with no bond to the surface) and 2 × F (bonded to the surface's Ta). Within the adsorbate 2 Xe–F bonds opened.", "bond_from_its_F_to_Ta_ang": 2.25}}, "orbital_levels_from_the_vacuum_eV": {"about": "An empty level within 1.2 eV of the vacuum is left out.", "r²SCAN+rVV10": {"free_adsorbate": {"highest_filled": -8.55, "lowest_empty": -3.85}}}, "runs_below": "They are those on the slab with its adsorbate, and any that ran out of memory. The references' had like inputs, and are left out with their warnings. The first steps were stopped after six on purpose, which the DFT code can call a failure.", "run_times": ["relaxations with a learned potential, and not DFT (87 atoms): 22 s on one shared H100.", "search for poses with the learned potential PET-MAD-S 1.6.0 and D3 (87 atoms): 603 s on 16 vCPUs (AMD EPYC).", "r²SCAN+rVV10 first steps from several poses in the DFT code, 2 runs (87 atoms): 962 to 1,252 s each on 8 vCPUs (Intel Xeon).", "r²SCAN+rVV10 relaxation, 2 runs (87 atoms): 564 to 1,433 s each on 8 vCPUs (AMD EPYC, Intel Xeon).", "run in the DFT code that needed more memory, 2 runs: 762 to 1,062 s each on 8 vCPUs (AMD EPYC, Intel Xeon).", "r²SCAN+rVV10 single point (87 atoms): 532 s on 16 vCPUs (AMD EPYC).", "r²SCAN+rVV10 single point (87 atoms): 1,378 s on 8 vCPUs (Intel Xeon).", "rev-vdW-DF2 relaxation (87 atoms): 154 s on 8 vCPUs (AMD EPYC).", "rev-vdW-DF2 single point (87 atoms): 155 s on 8 vCPUs (AMD EPYC).", "vdW-DF2 relaxation (87 atoms): 1,018 s on 8 vCPUs (Intel Xeon).", "vdW-DF2 single point (87 atoms): 138 s on 8 vCPUs (AMD EPYC)."]}